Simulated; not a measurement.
{"property": "hyperfine couplings of a paramagnetic defect, as ESR and ENDOR would see them", "host": "β-Si₃N₄", "formula": "Si3N4", "defect": "C on a site of N next to C on a site of Si", "symbol": "C_N–C_Si", "charge": 0, "spin_S": "1/2", "lies_on": "site 1 of N's 2 kinds (3 Si at a mean 1.73 Å in the crystal)", "method": "Every coupling is calculated by DFT, and not measured, in the plane-wave PAW program VASP 6.6.1 (a patched build), with the tensors as in Szász, Hornos, Marsman and Gali (Phys. Rev. B 88, 075202). Each is under its method's name: the screened hybrid HSE06; DD-PBE0, an unscreened hybrid with a share of 1/ε∞ = 0.248 of exact exchange (with ε∞ from r²SCAN in our DFT code); the meta-GGA r²SCAN; or the GGA PBEsol. With less exact exchange a trapped carrier tends to spread further. The cell has 168 sites, on r²SCAN's lattice from our DFT code, with the Γ point alone, a cutoff of 400 eV and the PAW files C, N and Si_GW. The starting structure and the spin came from an earlier search over sites, shapes and spins, in r²SCAN and HSE06 in our DFT code. HSE06 relaxed it at that spin, aiming at forces under 0.05 eV/Å. Each method was then made self-consistent at that one structure and spin, from HSE06's orbitals. The contact term includes VASP's perturbative term for the core's polarisation at C and N, which VASP finds with a GGA's potential in every method. It leaves out the frozen core's polarisation at Si. The calculation is scalar-relativistic, with no spin–orbit coupling, and so has no g shift and no orbital term. It has no vibrations either. Nuclear spins, moments and abundances are from EasySpin's table, after Stone (IAEA INDC(NDS)-0658 and 0650).", "lab_check": "For nuclei other than transition-metal guests' own, the method passed its check against 73 measured couplings of 45 centres: HSE06's median error in a coupling's size was 7%, with 65 within 30%. DD-PBE0's was 7%, r²SCAN's 10% and PBEsol's 19%. HSE06's median error in 16 measured quadrupole couplings' sizes was 8%, and 58 of 71 centres had the point group of their source's model. Signs weren't checked, and many of the measured values were read from abstracts or from others' tables. Another 8 measured centres have no finished calculation.", "known_error": "In tests in HSE06 on a few centres, the largest coupling of the atom with the most spin changed by up to 7% in a cell twice as large (5 centres, in SiC, AlN, Si₃N₄ and HfO₂), by up to 3% with a higher cutoff and finer grids (9 centres), and by under 1% when relaxed further (10). In the first two of those tests, weaker couplings changed by up to 11% and 6%. All of those were at the Γ point. For five more centres in smaller cells of InGaZnO₄, In₂O₃ and ZnO, three of them at a mean-value point, the higher cutoff and finer grids changed none by over 4%. In narrower gaps the spin reaches further, and the errors are larger: for Se⁺ in Si, in PBEsol, 512 sites on a mesh changed the nearest Si's coupling by about 20%, and a weaker one by over a factor of two. Each PAW file was tested on a few small radicals or free ions, against all-electron X2C in PySCF in the same functional, with the coupling's operator by our own code. Each isotope below has VASP's error in a for the worst test with s-like spin, and for the worst with pure p or d spin, whose a comes from polarisation alone, where there was such a test. Those errors are percentages of the all-electron HSE06 value, and a positive one lies on the side away from zero. With p or d spin, much of r²SCAN's and PBEsol's difference from HSE06 in a is this error in the core's treatment, so b and the atoms' spins compare the functionals more fairly. The field gradients weren't tested in that way. Quadrupole couplings of B, Zn, Ga, Ge and In may be somewhat off. Searching 61 defects again, with three times the random moves, found a lower state at 7 of their 183 stable charges (4%).", "definitions": "Couplings are for H = S·A·I, with the state's whole spin S, and include the sign of the isotope's magnetic moment. The isotropic part a is the contact term. The axial part b is half of the dipolar principal value of largest size, so an axial tensor has a + 2b along its axis and a − b across it. At g = 2, 28.0 MHz splits a line by 1 mT. Vzz is the electric field gradient's principal value of largest size, and η is |Vxx − Vyy|/|Vzz|. In the methods other than HSE06, b and Vzz are from the principal values whose axes lie nearest to HSE06's. An atom's spin is the net spin, in electrons, of all the space that is nearer to it than to any other atom, so a vacancy's is shared among its neighbours. The parts by angular momentum are those within its PAW sphere, which misses much of a diffuse orbital and can take in some of a neighbour's. Places are in Å from the defect's middle. They and the axes are in the Cartesian frame of the primitive cell below. A small v is a vacancy.", "structure_in_HSE06": {"in_words": "One C lies on a 3-fold site of N, with 1 C at 1.55 Å and 2 Si at 1.86 Å. One C lies on a 4-fold site of Si, with 3 N at 1.53 to 1.54 Å and 1 C at 1.55 Å. Those two atoms are 1.55 Å apart.", "atoms_as_element_x_y_z_spin": ["C 0.07 0.77 0.00 0.75", "C -0.07 -0.77 0.00 -0.01", "N -0.81 -1.20 1.28 0.03", "N -0.81 -1.20 -1.28 0.03", "N 1.33 -1.40 0.00 0.00", "Si 1.72 1.63 0.00 0.02", "Si -1.33 2.00 0.00 0.02"]}, "spin_on_all_atoms_by_element": {"HSE06": {"C": 0.74, "N": 0.21, "Si": 0.04}, "DD-PBE0": {"C": 0.74, "N": 0.21, "Si": 0.04}, "r²SCAN": {"C": 0.74, "N": 0.23, "Si": 0.04}, "PBEsol": {"C": 0.68, "N": 0.27, "Si": 0.06}}, "isotopes": {"¹³C": {"I": "1/2", "γ/2π_MHz/T": 10.708, "natural_abundance_percent": 1.07, "tests_on_radicals": {"with s-like spin": {"all_electron_a_in_HSE06_MHz": 288, "VASP's_error_percent": {"HSE06": 1, "r²SCAN": 9, "PBEsol": 5}}, "with pure p spin": {"all_electron_a_in_HSE06_MHz": 83.2, "VASP's_error_percent": {"HSE06": 5, "r²SCAN": 40, "PBEsol": 19}}, "VASP's_error_in_b_in_HSE06_percent": 3}}, "²⁹Si": {"I": "1/2", "γ/2π_MHz/T": -8.465, "natural_abundance_percent": 4.6832, "tests_on_radicals": {"with s-like spin": {"all_electron_a_in_HSE06_MHz": -416, "VASP's_error_percent": {"HSE06": 1, "r²SCAN": -5, "PBEsol": 2}}, "with pure p spin": {"all_electron_a_in_HSE06_MHz": -145, "VASP's_error_percent": {"HSE06": 3, "r²SCAN": -15, "PBEsol": 8}}, "VASP's_error_in_b_in_HSE06_percent": -1}}, "¹⁴N": {"I": "1", "γ/2π_MHz/T": 3.078, "Q_barn": 0.02044, "natural_abundance_percent": 99.632, "tests_on_radicals": {"with s-like spin": {"all_electron_a_in_HSE06_MHz": 127, "VASP's_error_percent": {"HSE06": 2, "r²SCAN": 13, "PBEsol": 5}}, "with pure p spin": {"all_electron_a_in_HSE06_MHz": 26.2, "VASP's_error_percent": {"HSE06": 6, "r²SCAN": 67, "PBEsol": 22}}, "VASP's_error_in_b_in_HSE06_percent": 3}}}, "about_the_shells": "No symmetry was imposed on the runs. The approximate point group has those of the crystal's operations that keep the nearby atoms within 0.07 Å (0.2 Å in a flexible network, if its bonds match), and the main spins and their couplings within 15%, in HSE06 or on a mesh if one was run. Spins and tensors are averaged over it, since the supercell and its k-point often have less symmetry than the defect. Where they split like nuclei by more than that, the group found is too low. A shell is the nuclei of one element that lie about as far from the defect's middle and whose principal values match within about 5% of the largest, by symmetry or by chance. Its values are their mean, and its place, neighbours and axis are those of one of them. Only the defect's own atoms, those with the most spin and the most strongly coupled are given, and none that lies nearly as close to the defect's image in the next cell. The values are for one frozen structure, whose spin can be gathered on fewer atoms than ESR finds. A real centre that hops or tunnels between like distortions shows their average, and one on another of the host's sites may differ.", "approximate_point_group": "Cs", "shells": [{"nucleus": "¹³C", "count": 1, "role": "the defect's own and the one with the most spin in HSE06", "place_Å": "0.07 0.77 0.00", "neighbours": "1 C at 1.55 Å and 2 Si at 1.86 Å", "spin_on_each_atom": {"HSE06": 0.752, "DD-PBE0": 0.752, "r²SCAN": 0.746, "PBEsol": 0.677}, "spin_in_its_sphere_in_HSE06": {"s": 0.026, "p": 0.392}, "isotropic_a_MHz": {"HSE06": 86.2, "DD-PBE0": 85.8, "r²SCAN": 140, "PBEsol": 63.9}, "core's_part_of_a_in_HSE06_MHz": -81.8, "axial_b_MHz": {"HSE06": 70.3, "DD-PBE0": 70.4, "r²SCAN": 71.8, "PBEsol": 63.7}, "principal_values_in_HSE06_MHz": [227, 16.3, 15.5], "axis_of_b_in_HSE06": "0.00 0.00 1.00"}, {"nucleus": "¹³C", "count": 1, "role": "the defect's own", "place_Å": "-0.07 -0.77 0.00", "from_the_nearest_atom_with_the_most_spin_Å": 1.55, "neighbours": "3 N at 1.53 to 1.54 Å and 1 C at 1.55 Å", "spin_on_each_atom": {"HSE06": -0.007, "DD-PBE0": -0.007, "r²SCAN": -0.009, "PBEsol": 0.0}, "spin_in_its_sphere_in_HSE06": {"s": -0.005, "p": -0.019}, "isotropic_a_MHz": {"HSE06": -32.4, "DD-PBE0": -32.3, "r²SCAN": -31.4, "PBEsol": -25.5}, "core's_part_of_a_in_HSE06_MHz": 3.52, "axial_b_MHz": {"HSE06": 0.52, "DD-PBE0": 0.52, "r²SCAN": 0.47, "PBEsol": 0.61}, "principal_values_in_HSE06_MHz": [-33.2, -32.6, -31.3], "axis_of_b_in_HSE06": "0.10 0.99 0.00"}, {"nucleus": "²⁹Si", "count": 1, "place_Å": "1.72 1.63 0.00", "from_the_nearest_atom_with_the_most_spin_Å": 1.86, "neighbours": "3 N at 1.73 to 1.75 Å and 1 C at 1.86 Å", "spin_on_each_atom": {"HSE06": 0.016, "DD-PBE0": 0.016, "r²SCAN": 0.013, "PBEsol": 0.019}, "spin_in_its_sphere_in_HSE06": {"s": -0.005, "p": -0.005, "d": 0.01}, "isotropic_a_MHz": {"HSE06": 43.3, "DD-PBE0": 43.2, "r²SCAN": 43.2, "PBEsol": 34.6}, "axial_b_MHz": {"HSE06": -1.51, "DD-PBE0": -1.51, "r²SCAN": -1.52, "PBEsol": -1.47}, "principal_values_in_HSE06_MHz": [46.0, 43.5, 40.2]}, {"nucleus": "²⁹Si", "count": 1, "place_Å": "-1.33 2.00 0.00", "from_the_nearest_atom_with_the_most_spin_Å": 1.86, "neighbours": "3 N at 1.72 to 1.75 Å and 1 C at 1.86 Å", "spin_on_each_atom": {"HSE06": 0.018, "DD-PBE0": 0.018, "r²SCAN": 0.015, "PBEsol": 0.021}, "spin_in_its_sphere_in_HSE06": {"s": -0.004, "p": -0.005, "d": 0.01}, "isotropic_a_MHz": {"HSE06": 41.1, "DD-PBE0": 41.1, "r²SCAN": 40.7, "PBEsol": 32.4}, "axial_b_MHz": {"HSE06": -1.7, "DD-PBE0": -1.7, "r²SCAN": -1.72, "PBEsol": -1.68}, "principal_values_in_HSE06_MHz": [44.0, 41.6, 37.7], "axis_of_b_in_HSE06": "0.00 0.00 1.00"}, {"nucleus": "¹⁴N", "count": 2, "place_Å": "-0.81 -1.20 1.28", "from_the_nearest_atom_with_the_most_spin_Å": 2.51, "neighbours": "1 C at 1.53 Å and 2 Si at 1.77 Å", "spin_on_each_atom": {"HSE06": 0.028, "DD-PBE0": 0.028, "r²SCAN": 0.03, "PBEsol": 0.032}, "spin_in_its_sphere_in_HSE06": {"s": 0.004, "p": 0.019}, "isotropic_a_MHz": {"HSE06": 10.4, "DD-PBE0": 10.3, "r²SCAN": 10.9, "PBEsol": 9.78}, "core's_part_of_a_in_HSE06_MHz": -1.29, "axial_b_MHz": {"HSE06": 1.66, "DD-PBE0": 1.66, "r²SCAN": 1.74, "PBEsol": 1.77}, "principal_values_in_HSE06_MHz": [13.7, 8.74, 8.66], "axis_of_b_in_HSE06": "0.18 0.79 -0.58", "quadrupole_coupling_eQVzz/h_MHz": {"HSE06": -4.03, "DD-PBE0": -4.04, "r²SCAN": -3.96, "PBEsol": -3.73}, "η_in_HSE06": 0.94}, {"nucleus": "¹⁴N", "count": 2, "place_Å": "0.11 1.02 -2.83", "from_the_nearest_atom_with_the_most_spin_Å": 2.85, "neighbours": "3 Si at 1.73 to 1.74 Å", "spin_on_each_atom": {"HSE06": 0.053, "DD-PBE0": 0.052, "r²SCAN": 0.055, "PBEsol": 0.065}, "spin_in_its_sphere_in_HSE06": {"s": 0.003, "p": 0.035}, "isotropic_a_MHz": {"HSE06": 6.01, "DD-PBE0": 5.94, "r²SCAN": 7.25, "PBEsol": 4.83}, "core's_part_of_a_in_HSE06_MHz": -2.75, "axial_b_MHz": {"HSE06": 2.96, "DD-PBE0": 2.95, "r²SCAN": 3.2, "PBEsol": 3.45}, "principal_values_in_HSE06_MHz": [11.9, 3.05, 3.05], "axis_of_b_in_HSE06": "0.00 0.00 1.00", "quadrupole_coupling_eQVzz/h_MHz": {"HSE06": -2.0, "DD-PBE0": -2.0, "r²SCAN": -1.95, "PBEsol": -1.74}, "η_in_HSE06": 0.05}, {"nucleus": "²⁹Si", "count": 2, "place_Å": "-2.26 -2.20 -1.40", "from_the_nearest_atom_with_the_most_spin_Å": 4.03, "neighbours": "4 N at 1.72 to 1.77 Å", "spin_on_each_atom": {"HSE06": 0.003, "DD-PBE0": 0.003, "r²SCAN": 0.003, "PBEsol": 0.003}, "spin_in_its_sphere_in_HSE06": {"p": 0.001}, "isotropic_a_MHz": {"HSE06": -3.96, "DD-PBE0": -3.96, "r²SCAN": -4.29, "PBEsol": -4.59}, "axial_b_MHz": {"HSE06": -0.65, "DD-PBE0": -0.65, "r²SCAN": -0.68, "PBEsol": -0.65}, "principal_values_in_HSE06_MHz": [-5.25, -3.37, -3.24], "axis_of_b_in_HSE06": "0.88 0.46 -0.06"}, {"nucleus": "¹⁴N", "count": 2, "place_Å": "2.56 1.24 1.46", "from_the_nearest_atom_with_the_most_spin_Å": 2.93, "neighbours": "3 Si at 1.73 to 1.74 Å", "spin_on_each_atom": {"HSE06": 0.011, "DD-PBE0": 0.011, "r²SCAN": 0.011, "PBEsol": 0.012}, "spin_in_its_sphere_in_HSE06": {"s": 0.001, "p": 0.007}, "isotropic_a_MHz": {"HSE06": 1.78, "DD-PBE0": 1.78, "r²SCAN": 1.92, "PBEsol": 1.47}, "core's_part_of_a_in_HSE06_MHz": -0.53, "axial_b_MHz": {"HSE06": 0.73, "DD-PBE0": 0.73, "r²SCAN": 0.79, "PBEsol": 0.78}, "principal_values_in_HSE06_MHz": [3.25, 1.06, 1.02], "axis_of_b_in_HSE06": "0.78 0.29 0.55", "quadrupole_coupling_eQVzz/h_MHz": {"HSE06": -2.31, "DD-PBE0": -2.32, "r²SCAN": -2.23, "PBEsol": -2.14}, "η_in_HSE06": 0.15}], "agreement_between_methods": {"about": "Each is against HSE06. The overlap is 1 − Σ|s − s′|/Σ(|s| + |s′|) over all atoms, and is 1 where their spins are the same. The counts and the mean are over the shells above that have a principal value of 5 MHz or more in HSE06, and the mean is of the changes' sizes, in the principal value whose axis lies nearest to that of HSE06's largest. DD-PBE0 has nearly HSE06's share of exact exchange in this host, so their agreement is little test.", "DD-PBE0": {"overlap_of_the_atoms'_spins": 1.0, "shells_with_the_same_sign_of_a": "7 of 7", "same_strongest_shell": true, "mean_change_in_the_largest_principal_value_percent": 0}, "r²SCAN": {"overlap_of_the_atoms'_spins": 0.99, "shells_with_the_same_sign_of_a": "7 of 7", "same_strongest_shell": true, "mean_change_in_the_largest_principal_value_percent": 8}, "PBEsol": {"overlap_of_the_atoms'_spins": 0.93, "shells_with_the_same_sign_of_a": "7 of 7", "same_strongest_shell": true, "mean_change_in_the_largest_principal_value_percent": 13}}, "host_crystal": {"space_group": "P6_3/m", "primitive_cell_Å": ["0.0000 0.0000 -2.9061", "3.8027 -6.5865 0.0000", "-7.6055 0.0000 0.0000"], "supercell_matrix": [[0, 2, 1], [0, 1, -1], [-4, -1, 0]], "nearest_image_Å": 13.2}, "run_times": ["a rough start in PBEsol or PBEsol+U, an HSE06 relaxation, and the couplings in HSE06 and then in the three other methods, in VASP (168 atoms): 1,934 s on 16 vCPUs (AMD EPYC)."]}